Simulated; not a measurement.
{"formula": "K2BaCd2O4", "space_group": "C2/m", "property": "band gap", "method": {"name": "HSE06, without phonons or spin–orbit coupling, but for the values that name the coupling", "program": "dft", "known_error": "In our tests on 31 oxides and halides of Zn, Cd, Ga, In, Ge, Sn or Sb, HSE06's gap was nearly always narrower than the measured one, by 0.55 eV on average."}, "notes": ["Coordinates of k are in the reciprocal axes of the conventional cell."], "structure": {"cell": {"a": 12.619, "b": 3.828, "c": 9.259, "beta": 126.92}, "sites": [["K", "4i", 0.1825, 0, 0.789], ["Ba", "2a", 0, 0, 0], ["Cd", "4i", 0.373, 0, 0.6216], ["O", "4i", 0.2224, 0, 0.3381], ["O", "4i", 0.4339, 0, 0.1371]], "relaxed_in": "r²SCAN", "starting_structure": "a calculated one from the Alexandria database"}, "values": {"band_gap_eV": 2.76, "gap_type": "indirect, but nearly direct", "valence_top_at": "zone-boundary point k = (0.5, 0.5, 0)", "conduction_bottom_at": "Γ", "least_direct_gap_eV": 2.77, "least_direct_gap_at": "Γ", "band_gap_with_spin_orbit_eV": 2.75}, "ground_state": {"method": "r²SCAN", "program": "dft", "energy_above_hull_meV_per_atom": 16, "band_gap_eV": 1.81, "magnetic_order": "none"}, "notes_on_the_results": {"notes": ["The gap with spin–orbit coupling is HSE06's, less the 0.01 eV that the coupling takes from the gap in r²SCAN on this structure."]}, "run_times": {"this_property": ["HSE06 single point with band energies (9 atoms, 60 k-points, bands at 3 k-points): 16 s on 16 vCPUs (Intel Xeon).", "r²SCAN+SOC single point with band energies (9 atoms, 60 k-points, with a search for the band edges over many further k-points): 6 s on 16 vCPUs (AMD EPYC).", "Together these used 5.9 vCPU-minutes.", "Of these, the runs added for a study of the band edges with spin–orbit coupling (methods run: r²SCAN+SOC) used 96 vCPU-seconds.", "A calculation may also rest on runs that weren't added for it."]}}